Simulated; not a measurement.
{"formula": "Mn2PdO6", "space_group": "P-31m", "property": "magnetocrystalline anisotropy and orbital moments", "method": {"name": "r²SCAN with spin–orbit coupling, in the projected form, by second variation", "program": "dft", "known_error": "On insulators with first-row d³ or high-spin d⁵ ions in our tests, it missed the measured anisotropy by up to 0.35 meV per magnetic atom. On eight of those in the DFT code, second variation missed by up to 0.13 meV, which was half of that crystal's measured value, and gave the wrong sign for one with a tiny anisotropy. r²SCAN has no unique form for spins that can tilt. On 60 random magnets with small cells, in the DFT code but with older PAW data and coarser k-meshes, the spin–orbit part in its multicollinear form, which we trust less, differed from the projected form's by a median of 21%, and had the other sign for 6. In the projected form, second variation came within 10% of self-consistent runs for 56 of the 58 of those that had both."}, "notes": ["Spin–orbit coupling is added to the collinear state by second variation. In r²SCAN the spin moments within atomic spheres are Mn ±2.53 μB. This calculation leaves out the U, so its moments and gap differ from the ground state's. Without spin–orbit coupling, and on a rough k-mesh, the gap is about 2.0 eV.", "The anisotropy is for 0 K, and includes the dipolar energy. We haven't tested the orbital moments against measurements.", "The remaining notes are on the crystal's structure and ground state.", "In our tests on oxides, the gap in r²SCAN with a U missed measured ones by 0.5 eV on average, and was about as often too wide as too narrow.", "r²SCAN+U+rVV10 can choose the wrong magnetic order, or give one to a crystal that really has none."], "caution": "Some of these results are doubtful; see the notes after them.", "structure": {"cell": {"a": 5.052, "c": 4.375}, "sites": [["Mn", "2c", "1/3", "2/3", 0], ["Pd", "1a", 0, 0, 0], ["O", "6k", 0.3462, 0, 0.2197]], "relaxed_in": "r²SCAN+U+rVV10 (U = 1.7 eV on Mn)", "starting_structure": "a calculated one from the Alexandria database"}, "values": {"anisotropy_constant_MJ_per_m3": 0.81, "anisotropy_energy_meV_per_magnetic_atom": 0.24, "easy_axis": "c", "direction_is_clear_of_the_known_error": false, "orbital_moments_μB": {"spins along c": {"Mn": -0.016}, "spins along [1 −1 0]": {"Mn": -0.011}}}, "ground_state": {"method": "r²SCAN+U+rVV10", "program": "dft", "energy_above_hull_meV_per_atom": 78, "magnetic_order": "antiferromagnetic"}, "notes_on_the_results": {"notes": ["In the calculated order, spins are opposed in all of the Mn–Mn pairs at 2.92 Å. The real crystal's pattern can be another.", "The easy axis comes out as c. Spins at right angles to it, along [1 −1 0], cost 0.243 meV per magnetic atom more, so K = 0.81 MJ/m³. In our tests on insulators semilocal functionals have missed by as much as this K, so which direction is easiest is in some doubt.", "In meV per magnetic atom, the energy along [1 −1 0] less that along c is made of +0.218 from spin–orbit coupling in second variation and +0.025 from the dipolar fields between the atoms (without a sample's shape). Half the change in each element's spin–orbit energy is Mn +0.166, Pd +0.044, O +0.004. That splits what two elements cause together equally between them, and would add up to the first part if second order were exact.", "Orbital moments are means over a site's atoms, projected on orthogonalised (Löwdin) atomic orbitals, in second variation, and positive where parallel to the atom's spin.", "The dipolar part is summed over the spin density of the run without spin–orbit coupling. It leaves out each atom's field on itself, taking an atom to be all the points that lie nearest to it. With touching spheres as the atoms, it would be +0.033 meV per magnetic atom, in place of +0.025.", "In its projected form, r²SCAN sees the spin density only along the direction that is being tested, so a tilt of the spins away from that direction has no exchange field.", "The finest k-mesh has 384 points, with a smearing of 0.05 eV. The directions are compared by their free energies at that smearing. The PAW data and the cutoff, of 594 eV, are the defaults of the DFT code."]}, "run_times": {"this_property": ["r²SCAN single point (18 atoms, 48 k-points, spin-polarised): 13 s on 4 vCPUs (Intel Xeon).", "NumPy and SciPy, dipolar sum over the spin density: 13 s on 4 vCPUs (Intel Xeon).", "r²SCAN single point with force-theorem magnetic anisotropy, continued from the converged state (18 atoms, 48 k-points, 384-point k-mesh for the non-self-consistent bands, spin-polarised): 1.8 min on 4 vCPUs (Intel Xeon).", "Together these used 8.8 vCPU-minutes."]}}